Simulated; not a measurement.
{"formula": "CsTl2FeCl5", "space_group": "I4/mcm", "property": "effective masses", "method": {"name": "r²SCAN+U+rVV10 without spin–orbit coupling or phonons, as the bare bands' conductivity masses, averaged over each edge's carriers at 300 K", "program": "The DFT code and BoltzTraP2 26.3.1"}, "notes": ["A carrier's mass is the harmonic mean over directions.", "The distance to the next band is the least at one k-point, among the states within 0.1 eV of the edge.", "Spin–orbit coupling on its heavy atoms can change the masses markedly.", "The moments are held in their order, which a real crystal may have lost at 300 K. Another order, even of nearly the same energy, can halve or double a heavy mass.", "Values are capped at 50 mₑ. A heavier mass is only rough, and the interpolation's noise can make it far too light.", "These masses can depend strongly on the U, and with the same U two codes differed by a quarter in one of our tests. Real carriers in such a crystal may hop as small polarons, which are left out.", "Coordinates of k are in the reciprocal axes of the conventional cell.", "The remaining notes are on the crystal's structure and ground state.", "In our tests on five chlorides and bromides, the gap in r²SCAN with a U was up to 1.5 eV too narrow.", "r²SCAN+U+rVV10 can choose the wrong magnetic order, or give one to a crystal that really has none."], "caution": "Some of these results are doubtful; see the notes after them.", "values": {"electron_mass_mₑ": 8.6, "electron_masses_by_direction_mₑ": {"in the ab plane": 10, "along c": 6.6}, "electron_density_of_states_mass_mₑ": 4.4, "effective_density_of_conduction_states_at_300_K_per_cm3": 2.3e+20, "conduction_bottom_at": "zone-boundary point k = (0, 0, 1)", "distance_to_the_next_conduction_band_of_its_spin_eV": 0.33, "hole_mass_mₑ": "over 50", "hole_masses_by_direction_mₑ": {"in the ab plane": "over 50", "along c": "over 50"}, "hole_density_of_states_mass_mₑ": 20, "effective_density_of_valence_states_at_300_K_per_cm3": 2.2e+21, "valence_top_at": "zone-boundary point k = (0.5, 0.5, 0)", "distance_to_the_next_valence_band_of_its_spin_eV": 0.2}, "structure": {"cell": {"a": 8.475, "c": 14.641}, "sites": [["Cs", "4a", 0, 0, 0.25], ["Tl", "8h", 0.161, 0.661, 0], ["Fe", "4b", 0, 0.5, 0.25], ["Cl", "4c", 0, 0, 0], ["Cl", "16l", 0.1489, 0.6489, 0.3505]], "relaxed_in": "r²SCAN+U+rVV10 (U = 2.5 eV on Fe)", "starting_structure": "a calculated one from the Alexandria database"}, "ground_state": {"method": "r²SCAN+U+rVV10", "program": "dft", "energy_above_hull_meV_per_atom": 24, "magnetic_order": "antiferromagnetic"}, "notes_on_the_results": {"notes": ["Holes, whose edge lies at the zone-boundary point k = (0.5, 0.5, 0): 54 mₑ in the ab plane and 85 along c, with a harmonic mean of 61. Their density-of-states mass, with all bands and valleys, is 19.8 mₑ. At the edge's own wavevector, the next band of its spin lies 0.36 eV lower. Among the states within 0.1 eV of the edge, that vertical distance falls to about 0.20 eV."], "on_the_method": {"known_error": "We have no test on magnets or on bands as narrow as its electrons' and holes', whose masses depend strongly on the functional and the U, and whose real carriers often hop as small polarons."}}, "run_times": {"this_property": ["r²SCAN+U+rVV10 single point with band energies, 5 runs (18 atoms, 75 k-points, spin-polarised): from 25 s (bands at 18 k-points) to 3.2 min (bands at 320 k-points) on 16 vCPUs (Intel Xeon), summing to 10 min.", "BoltzTraP2, band interpolation and Boltzmann transport (18 atoms, 12 bands, 141 irreducible k-points): 5 s on 4 vCPUs (AMD EPYC).", "Together these used 2.7 vCPU-hours."]}}